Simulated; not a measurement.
{"material": "amorphous In₆₅Ge₂₂Hf₁₃ oxide", "nominal_atomic_percent": {"Ge": 8.22, "Hf": 4.86, "In": 24.3, "O": 62.62}, "how_its_cells_were_made": "The learned potential PET-MAD-S 1.6 cooled 6 melts of about 99 atoms (starting temperature 3400 to 3900 K) at 75 to 86 K/ps, with its pressure corrected to DFT's, to 45% of their starting temperature, and then to 300 K in a few ps. VASP, in r²SCAN+rVV10 without spin, then relaxed each glass's atoms and volume at 0 K. Springs kept the hot anions from pairing. So fast a quench leaves more disorder than a real glass has, and the composition may really crystallise or unmix.", "cells": 6, "density": {"method": "The volume that VASP's r²SCAN+rVV10 gave after the learned potential's quench.", "known_error": "It was 4% from the measured density (root mean square) in 45 oxide glasses and dense films.", "g_per_cm3": 6.68}, "thermal_conductivity": {"method": "Calculated by the harmonic theory of Allen and Feldman, in r²SCAN+rVV10 without spin, by our plane-wave PAW DFT code. That relaxed each cell's atoms again at its volume, to 0.003 eV/Å, and found its force constants by perturbation theory, at 500 eV and Γ. They were interpolated to 4×4×4 wavevectors, with the long-ranged forces of the Born charges. A mode's diffusivity sums its couplings to the others by the heat flux, and we gave that sum's delta function a Gaussian's standard deviation of 0.99 to 1.1 meV, which is four spacings of the lower half of the modes. The modes have Bose–Einstein statistics, and the structure is frozen at every temperature. Anharmonicity, the long free paths of sound waves, any electrons' heat and a film's interfaces are left out.", "known_error": "It usually reads low, and it failed its check on films. For about 55 bulk oxide glasses at room temperature, it gave a median 0.8 of the measured value, and 0.65 to 1.1 for eight in ten. About a quarter of those were measured as diffusivities, which we multiplied by our own heat capacities. For 19 oxide and nitride films the median was 0.8 too, but that range was 0.5 to 1.6, and it predicted the changes between one laboratory's films no better than assuming none. In–Zn and In–Ga–Zn oxides read 0.45 to 0.75, and no oxide of Hf or Zr could be checked. Other temperatures are nearly unchecked, and the cold values can be much lower still, as Si₃N₄'s was at 100 K.", "numerical_tests": "In tests on three to fourteen oxide cells each, other k-points, a higher cutoff or HSE06 moved the value at 300 K by under 2%. Twice the atoms moved Al₂O₃'s by 2%, and SiO₂'s by −1 ± 8%. VASP's force constants, with our own sum, agreed within 3% in two cells.", "cautions": ["Some of these results are doubtful; see the notes after them."], "at_300_k_w_per_m_k": 0.74, "its_standard_error_over_the_cells": 0.02, "by_cell_at_300_k_w_per_m_k": {"1": 0.738, "2": 0.684, "3": 0.807, "4": 0.756, "5": 0.722, "6": 0.733}, "thermal_diffusivity_at_300_k_mm2_per_s": 0.304, "by_temperature_w_per_m_k": {"100 K": 0.424, "150 K": 0.551, "200 K": 0.638, "250 K": 0.698, "300 K": 0.74, "400 K": 0.791, "500 K": 0.819, "600 K": 0.836}, "notes_on_the_results": {"cautions": ["In cell 4, some interpolated modes away from Γ are imaginary, and are left out."]}}, "minimum_thermal_conductivity": {"method": "Cahill and Pohl's formula, for comparison, with the speeds of sound from Voigt's averages of VASP's r²SCAN+rVV10 elastic constants. For those a learned potential proposed how the ions follow a strain.", "known_error": "For about 75 oxides and nitrides, the value at 300 K was a median 1.0 times the measured one, and 0.7 to 1.6 for eight in ten. Such cells' Young's moduli average about a fifth under the measured ones, so the speeds are probably a tenth low.", "longitudinal_and_transverse_speeds_km_per_s": [4.83, 2.4], "at_300_k_w_per_m_k": 0.87, "at_high_temperature_w_per_m_k": 0.97}, "thermodynamics": {"method": "Our harmonic sums over the same r²SCAN+rVV10 modes of our DFT code, at constant volume.", "known_error": "They weren't checked against measurements. They leave out anharmonicity, expansion, the glass transition and the configurational entropy.", "heat_capacity_j_per_g_k": {"100 K": 0.165, "150 K": 0.237, "200 K": 0.293, "250 K": 0.334, "300 K": 0.364, "400 K": 0.403, "500 K": 0.426, "600 K": 0.439}, "vibrational_entropy_at_300_k_j_per_k_and_mole_of_atoms": 21.5, "zero_point_energy_mev_per_atom": 65.4}, "vibrations": {"method": "Our sums over the same harmonic r²SCAN+rVV10 modes and Allen–Feldman diffusivities of our DFT code, with the cells pooled. A participation ratio is 1 where all atoms share a mode's energy equally.", "known_error": "They weren't checked against measurements. In four cells of various glasses, VASP's wavenumbers agreed within about 5 cm⁻¹ (root mean square). So small a cell describes the lowest band poorly, and overstates a localised mode's participation ratio.", "columns": ["per cent of the modes", "their mean diffusivity in mm²/s", "per cent of the conductivity at 300 K", "their mean participation ratio at Γ", "per cent of the infrared intensity at Γ, by the Born charges of every cell"], "by_wavenumber_per_cm": {"0 to 50": [2.2, 0.795, 7.4, 0.17, 0.3], "50 to 100": [9.3, 0.459, 18.0, 0.27, 1.2], "100 to 150": [11.1, 0.396, 18.3, 0.32, 2.1], "150 to 200": [10.0, 0.349, 14.1, 0.38, 4.4], "200 to 250": [9.0, 0.276, 9.6, 0.4, 5.8], "250 to 300": [7.5, 0.22, 6.1, 0.37, 7.4], "300 to 350": [6.5, 0.199, 4.6, 0.31, 7.9], "350 to 400": [5.8, 0.204, 3.9, 0.25, 10.4], "400 to 450": [5.7, 0.243, 4.3, 0.25, 11.4], "450 to 500": [6.1, 0.249, 4.3, 0.25, 11.9], "500 to 550": [5.4, 0.234, 3.3, 0.23, 8.2], "550 to 600": [5.0, 0.198, 2.3, 0.19, 6.8], "600 to 650": [3.6, 0.178, 1.4, 0.15, 5.0], "650 to 700": [3.8, 0.137, 1.0, 0.12, 5.1], "700 to 750": [3.5, 0.14, 0.8, 0.12, 4.8], "750 to 800": [2.8, 0.106, 0.5, 0.1, 3.8], "800 to 850": [2.1, 0.057, 0.2, 0.05, 2.3], "850 to 900": [0.6, 0.018, 0.0, 0.02, 0.7], "900 to 950": [0.1, 0.01, 0.0, 0.02, 0.2], "950 to 1000": [0.1, 0.023, 0.0, 0.01, 0.2]}}, "dielectric_response": {"method": "Perturbation theory in r²SCAN+rVV10 by our DFT code, on a shifted 2×2×2 mesh, with the ions' part from the harmonic modes at Γ. One soft mode can dominate that part in a cell, so these are medians over every cell.", "known_error": "These weren't themselves checked against measurements. In 356 oxide cells both constants were a median 2% above those of a method in VASP, whose static constant erred by about 25% against measured oxides. That one was 1.6 to 1.8 times too high for five of nine films with much La or Zr, and only 0.4 to 0.6 of the four highest measured constants, those of Nb₂O₅, SrTa₂O₆, LaLuO₃ and a bismuth borate.", "electronic_dielectric_constant": 4.09, "static_dielectric_constant": 15.8, "mean_born_charges_e": {"Ge": 3.51, "Hf": 4.82, "In": 3.31, "O": -2.11}}, "run_times": ["r²SCAN+rVV10 relaxation, perturbation theory with a field and Allen–Feldman sums in our DFT code, 6 runs (99 atoms): 581 to 811 s each on 16 vCPUs (AMD EPYC)."]}